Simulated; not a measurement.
{"subject": "Segregation of H as an interstitial, at charge +1, to the Σ3 (111)[1-10] symmetric tilt boundary of Si (diamond)", "series": ["Guests as interstitials at the Σ3 (111)[1-10] symmetric tilt boundary of Si (diamond), in which the guest or its charge changes", "H as an interstitial, at charge +1, at the grain boundaries of Si (diamond), in which the boundary changes"], "method": "Plane-wave PAW r²SCAN, at a cutoff of 510 eV, with no spin–orbit coupling, zero-point energy or entropy. The periodic cell has 180 sites and one guest for every 1.16 nm² of the boundary, 11.5 Å from its images. Its size is fixed, and its second boundary is 15.7 Å away. The learned potential PET-MAD proposed forms at the boundary from 61 starts, and another from 120 more. r²SCAN relaxed 18 of those forms, mostly the likeliest to be lowest, and then 9 distortions of its lowest. The perfect crystal, in a cell of 216 sites, was searched likewise. Throughout, the perfect crystal included, the guest is an added atom. It may prefer another sort of site, which isn't compared here. A guest beside a vacancy wasn't tried, and a large one may lie lower there. Relaxations ran to 0.015 eV/Å, looser than the program's default, on 4 k-points with a Gaussian smearing of 0.01 eV. Each energy is a single point, with a search for lower electronic states, extrapolated to no smearing. The other cells' meshes are about as dense. The other methods are such single points on r²SCAN's lowest structures, scaled to their own volume of Si: HSE06 (480 eV, lengths × 0.999), DD-PBE0 (480 eV, lengths × 1.0024) and PBEsol (480 eV, lengths × 0.9978). DD-PBE0 is the dielectric-dependent hybrid, with 8.5% of exact exchange, from r²SCAN's ε∞ of the crystal. The hybrids' search is the program's lighter one, without its test of stability. The cell's charge is fixed, on a uniform background. No energy or level is corrected for its images, whose effect only partly cancels between sites, and the boundary has no space charge of its own. Levels are one-electron energies, averaged over the k-points and counted from the perfect crystal's valence edge in the same method. Up to four near the gap are listed, if they lie in it or have a fifth of their weight near the guest. Neighbours are an element's atoms up to 1.25 times as far as its nearest. A segregation energy is a form's energy less that of the guest's lowest form in the perfect crystal, so a negative one means that the boundary binds it. For that, the perfect crystal's form was copied to places in the middle of a grain of the same cell and relaxed there, and their mean is the zero. The other methods take one copy, and are corrected by how far that lies from the mean in r²SCAN. Whether the guest would dissolve or precipitate isn't tested.", "known_errors": "In our tests on 11 cases in semiconductors, twice the area moved the lowest segregation energy by 0.02 eV on average (5% of the mean size, and at most 0.15 eV). Harder searches on other potentials found a form over 0.05 eV lower, in the bulk or at the boundary, in none of 20 random cases.", "lab_check": "Too few measurements could be compared to pass or fail our segregation energies in semiconductors. The mean error of r²SCAN was 0.62 eV for 3 enthalpies in polycrystalline Si (52% of their size, with all of ours too weakly bound). The median of three of our higher-energy boundaries stood for a polycrystal.", "clean_boundary": {"method": "r²SCAN", "crystal": "diamond", "sigma": 3, "disorientation_deg": 60.0, "energy_J_m2": 0.018, "excess_volume_A": 0.02, "roomiest_hole_radius_A": 2.52, "roomiest_hole_radius_in_the_bulk_A": 2.36, "repeat_in_coincidence_cells": 1, "found_by": "A search of 1,403 trials on interatomic potentials, ranked by the learned PET-MAD, varied the grains' slide, the boundary's number of atoms and its repeat, at the crystal's composition. r²SCAN relaxed the lowest candidates, and this is the lowest of those that ended soundly, or the simplest that ties with it."}, "gap_of_the_perfect_crystal_eV": {"r²SCAN": 0.77, "HSE06": 1.14, "DD-PBE0": 0.99, "PBEsol": 0.47}, "in_the_perfect_crystal": [{"form": "interstitial", "r²SCAN": {"nearest_site_of_the_clean_cell_A": 1.18, "guest_to_neighbours_A": {"Si": [1.58, 1.58]}, "guest_Voronoi_volume_A3": 18.4, "largest_move_of_the_host_A": 0.41, "guest_Bader_charge_e": -0.77, "guest_Hirshfeld_moment_muB": 0.0, "levels": [{"eV": 0.74, "filling": 0.0, "share_on_the_guest": 0.07, "share_within_3.2_A": 0.39}]}}], "in_a_grains_middle": [{"form": "interstitial", "r²SCAN": {"nearest_site_of_the_clean_cell_A": 1.18, "guest_to_neighbours_A": {"Si": [1.58, 1.58]}, "guest_Voronoi_volume_A3": 18.3, "largest_move_of_the_host_A": 0.4, "guest_Bader_charge_e": -0.77, "guest_Hirshfeld_moment_muB": 0.0, "levels": [{"eV": 0.62, "filling": 0.0, "share_on_the_guest": 0.07, "share_within_3.2_A": 0.43}], "copies_from_their_mean_eV": [0.0, 0.0, 0.0, 0.0, 0.0, 0.0]}, "HSE06": {"guest_Hirshfeld_moment_muB": 0.0, "levels": [{"eV": 1.0, "filling": 0.0, "share_on_the_guest": 0.06, "share_within_3.2_A": 0.39}, {"eV": 1.28, "filling": 0.0, "share_on_the_guest": 0.02, "share_within_3.2_A": 0.2}]}, "DD-PBE0": {"guest_Hirshfeld_moment_muB": 0.0}, "PBEsol": {"guest_Hirshfeld_moment_muB": 0.0}}], "at_the_boundary": [{"form": "interstitial, on the plane", "such_places_per_nm2": 7.79, "r²SCAN": {"nearest_site_of_the_clean_cell_A": 1.19, "guest_to_neighbours_A": {"Si": [1.59, 1.59]}, "guest_Voronoi_volume_A3": 18.8, "largest_move_of_the_host_A": 0.4, "guest_Bader_charge_e": -0.76, "guest_Hirshfeld_moment_muB": 0.0, "levels": [{"eV": 0.79, "filling": 0.0, "share_on_the_guest": 0.05, "share_within_3.2_A": 0.34}, {"eV": 0.85, "filling": 0.0, "share_on_the_guest": 0.05, "share_within_3.2_A": 0.34}], "segregation_energy_eV": -0.08}, "HSE06": {"guest_Hirshfeld_moment_muB": 0.0, "levels": [{"eV": 1.16, "filling": 0.0, "share_on_the_guest": 0.03, "share_within_3.2_A": 0.27}, {"eV": 1.23, "filling": 0.0, "share_on_the_guest": 0.06, "share_within_3.2_A": 0.38}]}, "DD-PBE0": {"guest_Hirshfeld_moment_muB": 0.0}, "PBEsol": {"guest_Hirshfeld_moment_muB": 0.0}}, {"form": "interstitial, 3.1 Å from the plane", "such_places_per_nm2": 15.58, "r²SCAN": {"nearest_site_of_the_clean_cell_A": 1.17, "guest_to_neighbours_A": {"Si": [1.58, 1.59]}, "guest_Voronoi_volume_A3": 18.4, "largest_move_of_the_host_A": 0.41, "guest_Bader_charge_e": -0.77, "guest_Hirshfeld_moment_muB": 0.0, "levels": [{"eV": 0.69, "filling": 0.0, "share_on_the_guest": 0.07, "share_within_3.2_A": 0.41}, {"eV": 0.88, "filling": 0.0, "share_on_the_guest": 0.03, "share_within_3.2_A": 0.24}], "segregation_energy_eV": -0.01}}, {"form": "interstitial, 1.5 Å from the plane", "such_places_per_nm2": 46.75, "r²SCAN": {"nearest_site_of_the_clean_cell_A": 1.17, "guest_to_neighbours_A": {"Si": [1.58, 1.59]}, "guest_Voronoi_volume_A3": 18.2, "largest_move_of_the_host_A": 0.41, "guest_Bader_charge_e": -0.77, "guest_Hirshfeld_moment_muB": 0.0, "levels": [{"eV": 0.59, "filling": 0.0, "share_on_the_guest": 0.07, "share_within_3.2_A": 0.44}, {"eV": 0.93, "filling": 0.0, "share_on_the_guest": 0.03, "share_within_3.2_A": 0.21}], "segregation_energy_eV": -0.01}}, {"form": "interstitial, 0.3 Å from the plane", "such_places_per_nm2": 46.75, "note": "An electron or hole lies mostly in the host's states.", "r²SCAN": {"nearest_site_of_the_clean_cell_A": 1.88, "guest_to_neighbours_A": {"Si": [1.61]}, "guest_Voronoi_volume_A3": 14.6, "largest_move_of_the_host_A": 0.27, "guest_Bader_charge_e": -0.5, "guest_Hirshfeld_moment_muB": 0.13, "cell_moment_muB": 1.0, "levels": [{"eV": -0.12, "filling": 0.8, "share_on_the_guest": 0.05, "share_within_3.2_A": 0.22}, {"eV": 0.28, "filling": 0.0, "share_on_the_guest": 0.14, "share_within_3.2_A": 0.43}], "segregation_energy_eV": 0.75}}], "lowest_form": {"segregation_energy_eV": {"r²SCAN": -0.08, "HSE06": -0.07, "DD-PBE0": -0.08, "PBEsol": -0.08}, "agreement": "The methods agree on the sign. In r²SCAN, HSE06, DD-PBE0 and PBEsol the boundary binds the guest. They span 0.01 eV, or 12% of the largest."}, "structure": {"about": "The lowest form at the boundary, relaxed in r²SCAN, in Å, from the guest outwards. The boundary is normal to z.", "cell": [[11.549, 0.0, 0.0], [5.774, 10.002, 0.0], [0.0, 0.0, 31.471]], "atoms": "H 0.00 0.00 0.00; Si 0.00 -0.01 1.59; Si 0.00 -0.01 -1.59; Si -1.98 1.14 -2.04; Si -1.98 1.14 2.04; Si 1.99 1.14 2.04; Si 1.99 1.14 -2.04; Si 0.00 -2.30 2.04; Si 0.00 -2.30 -2.04; Si -1.92 3.34 -1.19; Si -1.92 3.34 1.19; Si 1.92 3.34 -1.19; Si -3.85 -0.02 -1.19; Si 1.92 3.34 1.19; Si -3.85 -0.02 1.19; Si 3.86 -0.02 1.19; Si 3.86 -0.02 -1.19; Si -1.93 -3.34 1.19; Si -1.93 -3.34 -1.19; Si 1.94 -3.34 1.19; Si 1.94 -3.34 -1.19; Si 0.00 4.44 -1.99; Si 0.00 4.44 1.99; Si -3.85 -2.23 -1.99; Si -3.85 -2.23 1.99; Si 3.86 -2.23 1.99; Si 3.86 -2.23 -1.99; Si -1.93 1.11 -4.39; Si -1.94 1.11 4.39; Si 1.94 1.11 4.39; Si 1.94 1.11 -4.39; Si 0.00 -2.24 4.39; Si 0.00 -2.25 -4.39; Si 0.00 2.22 -5.14; Si 0.00 2.22 5.14; Si -1.93 -1.12 -5.14; Si -1.93 -1.12 5.14; Si 1.93 -1.12 5.14; Si 1.94 -1.12 -5.14; Si 3.86 4.44 -1.99; Si 3.86 4.44 1.99; Si 5.78 1.11 1.99; Si 5.78 1.11 -1.99; Si 0.00 4.44 -4.35; Si 0.00 4.44 4.35; Si -3.85 -2.23 -4.35; Si -3.85 -2.23 4.35; Si 3.86 -2.23 4.35; Si 3.86 -2.23 -4.35; Si 5.78 3.33 1.19; Si 5.78 3.33 -1.19; Si -5.77 -3.34 -1.19; Si -5.77 -3.34 1.19; Si -3.86 2.22 -5.15; Si -3.86 2.23 5.15; Si 3.87 2.23 5.15; Si 3.87 2.22 -5.15; Si 0.00 -4.47 5.15; Si 0.00 -4.47 -5.15; Si 3.85 4.44 -4.35; Si 3.85 4.44 4.34; Si 5.78 1.10 4.34; Si 5.78 1.10 -4.35; Si -5.77 -1.12 -5.13; Si -5.77 -1.12 5.13; Si -3.85 -4.45 5.13; Si -3.85 -4.45 -5.13; Si 0.00 2.22 -7.50; Si 0.00 2.22 7.50; Si -1.92 -1.12 -7.50; Si -1.92 -1.12 7.50; Si 1.93 -1.12 7.50; Si 1.93 -1.12 -7.50; Si 0.00 -0.01 8.27; Si 0.00 -0.01 -8.27; Si -3.85 2.22 -7.50; Si -3.85 2.22 7.50; Si 3.86 2.22 7.50; Si 3.86 2.22 -7.50; Si 0.00 -4.46 7.50; Si 0.00 -4.46 -7.50; Si 7.70 4.44 1.99; Si 7.70 4.44 -1.99; Si -1.92 3.33 -8.28; Si -1.92 3.33 8.28; Si 1.93 3.33 -8.28; Si -3.85 -0.01 -8.28; Si 1.93 3.33 8.28; Si -3.85 -0.01 8.28; Si 3.85 -0.01 8.28; Si 3.86 -0.01 -8.28; Si -1.92 -3.34 8.28; Si -1.92 -3.34 -8.28; Si 1.93 -3.34 8.28; Si 1.93 -3.34 -8.28; Si -5.77 -1.12 -7.49; Si -5.77 -1.12 7.49; Si -3.85 -4.45 -7.49; Si -3.85 -4.45 7.49; Si 7.70 4.44 4.34; Si 7.70 4.44 -4.35; Si -7.70 -4.45 -5.13; Si -7.70 -4.45 5.13; Si -5.77 -3.34 -8.27; Si -5.77 -3.34 8.27; Si 0.00 -0.01 10.63; Si 0.00 -0.01 -10.63; Si 5.78 3.33 8.29; Si 5.78 3.33 -8.29; Si -1.92 3.33 -10.63; Si -1.92 3.33 10.63; Si 1.93 3.33 -10.63; Si 1.93 3.33 10.63; Si -3.85 -0.01 -10.63; Si -3.85 -0.01 10.63; Si 3.85 -0.01 10.63; Si 3.85 -0.01 -10.63; Si -1.92 -3.34 10.63; Si -1.92 -3.34 -10.63; Si 1.93 -3.34 10.63; Si 1.93 -3.34 -10.63; Si -1.92 1.10 -11.41; Si -1.92 1.10 11.41; Si -7.69 -4.45 -7.49; Si 1.93 1.10 11.41; Si 1.93 1.10 -11.41; Si -7.70 -4.45 7.49; Si 0.00 -2.23 11.41; Si 0.00 -2.23 -11.41; Si 0.00 4.44 -11.41; Si 0.00 4.44 11.41; Si -3.85 -2.23 11.41; Si -3.85 -2.23 -11.41; Si 3.85 -2.23 11.41; Si 3.85 -2.23 -11.41; Si -5.77 -3.34 -10.63; Si -5.77 -3.34 10.63; Si 5.78 3.33 10.64; Si 5.78 3.33 -10.64; Si 3.85 4.44 11.41; Si 3.85 4.44 -11.41; Si 5.78 1.10 11.41; Si 5.78 1.10 -11.41; Si -1.92 1.10 13.76; Si -1.92 1.10 -13.76; Si 1.93 1.10 13.76; Si 1.93 1.10 -13.76; Si 0.00 -2.23 13.76; Si 0.00 -2.23 -13.76; Si 0.00 4.44 -13.76; Si 0.00 4.44 13.76; Si -3.85 -2.23 13.76; Si -3.85 -2.23 -13.76; Si 3.85 -2.23 13.76; Si 3.85 -2.23 -13.76; Si 7.70 4.44 11.41; Si 7.70 4.44 -11.41; Si 0.00 2.22 -14.55; Si 0.00 2.22 14.55; Si -1.92 -1.12 14.55; Si -1.92 -1.12 -14.55; Si 1.93 -1.12 14.55; Si 1.93 -1.12 -14.55; Si 3.85 4.44 -13.77; Si 3.85 4.44 13.77; Si 5.78 1.10 13.77; Si 5.78 1.10 -13.77; Si -3.85 2.22 -14.55; Si -3.85 2.22 14.55; Si 3.85 2.22 14.55; Si 3.85 2.22 -14.55; Si 0.00 -4.45 14.55; Si 0.00 -4.45 -14.55; Si -5.77 -1.12 14.55; Si -5.77 -1.12 -14.55; Si -3.85 -4.45 14.55; Si -3.85 -4.45 -14.55; Si 7.70 4.44 13.77; Si 7.70 4.44 -13.77; Si -7.70 -4.45 14.55; Si -7.69 -4.45 -14.55"}, "run_times": ["relaxations with the learned potential PET-MAD, which propose the guest's sites, 2 runs (180 to 216 atoms): 213 to 277 s each on 16 vCPUs (AMD EPYC).", "r²SCAN relaxation, 48 runs (180 to 217 atoms): 111 to 1,726 s each on 8 vCPUs (AMD EPYC, AMD EPYC 9755, Intel Xeon, Intel Xeon 6975P-C, Intel Xeon Platinum 8488C).", "drawing starts for a learned potential, 2 runs (180 to 216 atoms): 4 to 5 s each on 4 vCPUs (AMD EPYC, Intel Xeon).", "relaxations with a learned potential, and not DFT, 2 runs (181 to 217 atoms): 6 to 11 s each on one shared H100.", "r²SCAN relaxation, 3 runs (217 atoms): 199 to 655 s each on 16 vCPUs (Intel Xeon, Intel Xeon 6975P-C).", "r²SCAN single point, with a search for lower electronic states, in the DFT code, 8 runs (180 to 216 atoms): 262 to 769 s each on 16 vCPUs (AMD EPYC, Intel Xeon).", "r²SCAN single point, with a search for lower electronic states, in the DFT code (217 atoms): 18 s on one H200.", "r²SCAN band edges of the perfect crystal (2 atoms): 3 s on 16 vCPUs (AMD EPYC).", "HSE06 stresses of the perfect crystal, for its lattice, in the DFT code (2 atoms): 7 s on 16 vCPUs (AMD EPYC).", "HSE06 single point, with a search for lower electronic states, in the DFT code, 3 runs (180 to 181 atoms): 36 to 49 s each on one H100.", "HSE06 band edges of the perfect crystal (2 atoms): 5 s on 16 vCPUs (AMD EPYC).", "r²SCAN electronic permittivity of the perfect crystal (2 atoms): 3 s on 16 vCPUs (AMD EPYC).", "DD-PBE0 stresses of the perfect crystal, for its lattice, in the DFT code (2 atoms): 12 s on 16 vCPUs (AMD EPYC).", "DD-PBE0 single point, with a search for lower electronic states, in the DFT code, 3 runs (180 to 181 atoms): 36 to 40 s each on one H100.", "DD-PBE0 band edges of the perfect crystal (2 atoms): 6 s on 16 vCPUs (AMD EPYC).", "PBEsol stresses of the perfect crystal, for its lattice, in the DFT code (2 atoms): 3 s on 16 vCPUs (AMD EPYC).", "PBEsol single point, with a search for lower electronic states, in the DFT code (181 atoms): 305 s on 16 vCPUs (AMD EPYC 9755).", "PBEsol single point, with a search for lower electronic states, in the DFT code, 2 runs (180 to 181 atoms): 15 s each on one H100.", "PBEsol band edges of the perfect crystal (2 atoms): 3 s on 16 vCPUs (AMD EPYC).", "r²SCAN single point, with a search for lower electronic states, in the DFT code, 5 runs (181 atoms): 18 to 33 s each on one H100.", "r²SCAN relaxation (181 atoms): 24 s on one H100."]}